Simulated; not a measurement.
{"formula": "Sr5Ti5O13", "space_group": "P-1", "property": "magnetic ground state among collinear orders", "method": {"name": "r²SCAN+U (U = 1.4 eV on Ti)", "program": "dft", "known_error": "On oxides and halides with a U in our tests, it told rightly whether a magnet has a net moment or is an antiferromagnet in 158 of 184, missed measured ordered moments by 0.3 μB on average, and gave an order to 10 of 11 that really have none. Its competing phases and elements may have used one too. Put on one zero, their energies agreed within 0.13 meV per atom in nine of ten, but about one magnetic run in fifty ended in another state."}, "notes": ["The moments are spins alone, and a site's is that within a sphere whose radius is about 0.4 of its atom's shortest bond.", "A label such as Ti1 counts that element's sites, in the structure's order.", "A U can give moments to a compound with one d electron that really has none, as it does the metal SrVO₃, and VO₂, whose ions really pair."], "caution": "Some of these results are doubtful; see the notes after them.", "structure": {"cell": {"a": 5.581, "b": 6.809, "c": 8.735, "alpha": 76.15, "beta": 71.01, "gamma": 90.85}, "sites": [["Sr", "1a", 0, 0, 0], ["Sr", "2i", 0.2012, 0.8026, 0.6022], ["Sr", "2i", 0.4007, 0.5832, 0.1992], ["Ti", "1c", 0, 0.5, 0], ["Ti", "2i", 0.207, 0.2916, 0.6072], ["Ti", "2i", 0.3953, 0.0988, 0.1952], ["O", "1h", 0.5, 0.5, 0.5], ["O", "2i", 0.0959, 0.4356, 0.7808], ["O", "2i", 0.1243, 0.8724, 0.2913], ["O", "2i", 0.1952, 0.289, 0.0804], ["O", "2i", 0.2679, 0.2133, 0.4014], ["O", "2i", 0.3035, 0.7034, 0.9163], ["O", "2i", 0.38, 0.0973, 0.7026]], "relaxed_in": "r²SCAN+U (U = 1.4 eV on Ti)", "starting_structure": "a calculated one from the Materials Project"}, "values": {"magnetic_order": "antiferromagnetic", "kind_of_order_is_decided_in_this_method": true, "net_moment_μB_per_formula_unit": 0.0, "site_moments_μB": {"Ti1": [0.09, -0.09], "Ti2": [0.14, -0.14], "Ti3": [0.69, -0.69]}, "list_of_orders": [{"order": "the ground state's order (spins opposed in none of the Ti3–Ti3 pairs at 3.80 Å, all at 5.54 Å and all at 5.58 Å)", "energy_meV_per_magnetic_atom": -7.5}, {"order": "parallel spins", "energy_meV_per_magnetic_atom": 0}, {"order": "parallel spins with another filling of the orbitals", "energy_meV_per_magnetic_atom": 12.7}, {"order": "spins opposed in all of the Ti3–Ti3 pairs at 3.80 Å, all at 5.54 Å and 1/3 at 5.58 Å", "energy_meV_per_magnetic_atom": 41}]}, "ground_state": {"method": "r²SCAN+U", "program": "dft", "energy_above_hull_meV_per_atom": 62}, "notes_on_the_results": {"notes": ["By their coarse meshes of k-points, the list's energies can be several meV off.", "The lowest calculated mixture of competing phases rests on the fitted energy of Ti, with which that metal's compounds are usually off by 0.1 eV for each of its atoms, and seldom by over 0.3. Alloys and other metal-rich compounds of Ti are left out in r²SCAN+U, and one of them might lower the mixture.", "Spins are parallel out to 3.80 Å, and opposed in all of the Ti3–Ti3 pairs at 5.54 Å and in all at 5.58 Å. The spins form alternating (110) layers, 3.9 Å apart.", "This is the lowest state found from 14 collinear starts. The list's distances and energies, per magnetic atom, are from rougher runs with fewer k-points, on the structure relaxed from parallel spins. With the full k-points, and relaxed only where that promised a gain, this state lies 7.5 meV per magnetic atom below parallel spins. Relaxing this order promised next to no gain, so its structure is the one to which the parallel start relaxed. The list leaves out further states, from −1.6 up. The atoms that count as magnetic here are 2/5 of the Ti.", "The electrons with a U may settle in several states, and this is the lowest that a search found in this cell."]}}